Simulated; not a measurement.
{"formula": "LaFeGa", "space_group": "C2/m", "property": "magnetic moments under pressure", "method": {"name": "r²SCAN, from cells of slightly less and more volume with the shape and atoms relaxed, at 0 K", "program": "dft", "known_error": "In our tests of r²SCAN on three strongly magnetic metals, the net moment's fall with pressure was within 12% of the measured one in two of them, but three times too small in YFe₂, and in 29 crystals whose d ln m/d ln V was 1 or more, another meta-GGA found no magnetic order in half, and typically differed by a factor of two in the rest."}, "notes": ["The remaining notes are on the crystal's structure and ground state.", "r²SCAN puts the magnetic metals Cr, Fe and Co too low in energy beside many of their compounds, so one that has been made can seem unstable, most of all where that element is among its competing phases.", "r²SCAN can give a metal moments that are too large, or that the real one lacks, and can choose the wrong order."], "structure": {"cell": {"a": 11.953, "b": 4.213, "c": 5.271, "beta": 102.53}, "sites": [["La", "4i", 0.114, 0, 0.3294], ["Fe", "4i", 0.2081, 0, 0.8999], ["Ga", "4i", 0.4059, 0, 0.1735]], "relaxed_in": "r²SCAN", "starting_structure": "a calculated one from the Alexandria database"}, "values": {"log_moment_slope_with_log_volume": 0.99, "hydrostatic_bulk_modulus_GPa": 52.9}, "ground_state": {"method": "r²SCAN", "program": "dft", "energy_above_hull_meV_per_atom": 184, "magnetic_order": "ferromagnetic"}, "notes_on_the_results": {"notes": ["With 2% less and more volume (steps of 0.02 in ln V), and the shape and atoms relaxed, in the same magnetic order, the pressure changes by +1.10 and −1.01 GPa, which is a bulk modulus of 52.9 GPa. Each 1% of volume changes a by 0.34%, b by 0.11% and c by 0.52%, and the angles too.", "The integral of the spin density's size, which is 1.02 μB per atom, changes by −2.01% when squeezed and by +1.96% when stretched, so d ln m/d ln V is 0.99. The net moment changes by −0.019 and +0.021 μB per formula unit."]}, "run_times": {"this_property": ["r²SCAN relaxation in a fixed cell, 9 runs (6 atoms, 720 k-points, spin-polarised): from 32 s (2 steps) to 86 s (4 steps) on 16 vCPUs (Intel Xeon), summing to 8.2 min."]}}